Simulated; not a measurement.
{"formula": "Y3Pd2Al", "space_group": "P4/mmm", "property": "relaxed structure and formation energy", "method": {"name": "r²SCAN", "program": "dft", "known_error": "On alloys and other crystals with few anions or none in our tests, it missed measured formation enthalpies by 0.05 eV per atom and volumes by 1.5% on average. Its competing phases and elements may have used any of our builds. Put on one zero, their energies agreed within 0.13 meV per atom in nine of ten, but about one magnetic run in fifty ended in another state."}, "notes": ["A learned potential took the relaxation's first steps, and DFT finished it. No distortion of lower symmetry was looked for, except any that an order of spins or orbitals brings, so the crystal may be unstable against one.", "The hull is built from a list of measured and predicted phases of these elements, in the same method. Most of those were relaxed by a learned potential and then loosely by DFT, which in a few left the potential's cell as it was.", "In our tests the cohesive energies of 22 transition metals missed by 0.4 eV per atom on average, and a compound carries its elements' errors in proportion.", "The states at the Fermi level are averaged over about 0.1 eV.", "A label such as Y1 counts that element's sites, in the structure's order.", "The formation energy is relative to hcp Y (ferromagnetic in r²SCAN, unlike the real metal; the moments lower that metal by about 40 meV per Y atom), fcc Pd (ferromagnetic in r²SCAN, unlike the real metal; the moments lower that metal by about 10 meV per Pd atom) and fcc Al.", "Our list of phases has no other structure of this formula, so none was compared."], "values": {"formation_energy_eV_per_atom": -0.735, "energy_above_hull_meV_per_atom": 42, "cohesive_energy_eV_per_atom": 4.76, "band_gap_eV": 0.0, "states_at_fermi_level_per_eV_per_atom": 0.58, "unenhanced_sommerfeld_coefficient_mJ_per_K2_per_mol_of_atoms": 1.37, "density_g_per_cm3": 6.31, "volume_Å3_per_atom": 22.23, "magnetic_order": "none", "dimensions_of_bonding": 3, "is_polar": false, "nearest_neighbours_Å": {"Y–Pd": 3.0, "Y–Al": 3.15}, "neighbours": {"Y1": "8 Pd at 3.06 Å and 6 Y (2 at 3.47 and 4 at 3.51 Å)", "Y2": "4 Pd at 3.00 Å, 4 Al at 3.15 Å and 5 Y (1 at 3.47 and 4 at 3.51 Å)", "Pd": "8 Y (4 at 3.00 and 4 at 3.06 Å) and 5 Pd (4 at 3.51 and 1 at 3.56 Å)", "Al": "8 Y at 3.15 Å"}, "shortest_distances_of_other_pairs_Å": {"Al–Al": 3.51, "Pd–Al": 3.62}, "lowest_mixture_of_other_formulas": [{"formula": "YPd", "space_group": "Cmcm", "share_of_atoms": 0.333, "formation_energy_eV_per_atom": -0.921, "structure_is_from": "the Materials Project"}, {"formula": "Y4PdAl", "space_group": "F-43m", "share_of_atoms": 0.333, "formation_energy_eV_per_atom": -0.494, "structure_is_by_analogy": true}, {"formula": "YPdAl", "space_group": "Pnma", "share_of_atoms": 0.333, "formation_energy_eV_per_atom": -0.916, "structure_is_from": "the Materials Project"}], "energy_above_that_mixture_meV_per_atom": 42}, "structure": {"cell": {"a": 3.515, "c": 10.794}, "sites": [["Y", "1a", 0, 0, 0], ["Y", "2g", 0, 0, 0.3213], ["Pd", "2h", 0.5, 0.5, 0.165], ["Al", "1d", 0.5, 0.5, 0.5]], "relaxed_in": "r²SCAN", "before_relaxation": {"source": "a calculated one from the Alexandria database", "space_group": "P4/mmm", "cell": {"a": 3.513, "c": 10.92}, "sites": [["Y", "1a", 0, 0, 0], ["Y", "2g", 0, 0, 0.324], ["Pd", "2h", 0.5, 0.5, 0.1652], ["Al", "1d", 0.5, 0.5, 0.5]]}}, "notes_on_the_results": {"notes": ["The relaxed crystal is itself among the listed phases, one from Alexandria.", "No lower state came from starting with parallel spins."]}, "run_times": {"relaxation_and_ground_state": ["The learned potential PET-MAD, first guess at the structure, which DFT may not use (6 atoms): 8 s on 4 vCPUs (AMD EPYC).", "r²SCAN single point, 5 runs (6 atoms): from 9 s (256 k-points, light settings) to 18 s (726 k-points) on 4 vCPUs (Intel Xeon), summing to 68 s.", "r²SCAN relaxation (6 atoms, 288 k-points, 5 steps): 19 s on 4 vCPUs (Intel Xeon).", "r²SCAN single point with band energies (6 atoms, 324 k-points, bands at 175 k-points): 17 s on 4 vCPUs (Intel Xeon).", "Together these used 7.5 vCPU-minutes."]}}